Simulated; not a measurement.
{"formula": "Al(IO3)3", "space_group": "P6_3", "property": "relaxed structure and formation energy", "method": {"name": "r²SCAN", "program": "our DFT code", "known_error": "On oxides and halides in our tests, it missed measured formation enthalpies by 0.07 eV per atom and volumes by 1% on average. Its competing phases and elements may have used any of our builds. Put on one zero, their energies agreed within 0.13 meV per atom in nine of ten, but about one magnetic run in fifty ended in another state."}, "notes": ["A learned potential took the relaxation's first steps, and DFT finished it. No distortion of lower symmetry was looked for, except any that an order of spins or orbitals brings, so the crystal may be unstable against one.", "The values with spin–orbit coupling rest on a further run, with no atom moved. All the others leave it out. In our tests on six compounds, our DFT code and VASP differed by 0.01 eV per atom on average in the coupling's effect on the formation energy.", "The hull is built from a list of measured and predicted phases of these elements, in the same method. Most of those were relaxed by a learned potential and then loosely by DFT, which in a few left the potential's cell as it was.", "A label such as O1 counts that element's sites, in the structure's order.", "The formation energy is relative to fcc Al, solid I₂ and O₂ molecules.", "The gap in r²SCAN is typically 20 to 30% too narrow, by our tests."], "values": {"formation_energy_eV_per_atom": -0.863, "energy_above_hull_meV_per_atom": 0, "cohesive_energy_eV_per_atom": 3.4, "band_gap_eV": 4.0, "gap_is_direct": false, "least_direct_gap_eV": 4.08, "density_g_per_cm3": 4.95, "volume_Å3_per_atom": 14.22, "magnetic_order": "none", "formation_energy_with_spin_orbit_eV_per_atom": -0.849, "band_gap_with_spin_orbit_eV": 3.91, "least_direct_gap_with_spin_orbit_eV": 4.0, "dimensions_of_bonding": 3, "is_polar": true, "nearest_neighbours_Å": {"I–O": 1.79, "Al–O": 1.9}, "neighbours": {"Al": "6 O (3 at 1.90 and 3 at 1.91 Å) [AlO₆ octahedron, angles 85 to 98°]", "I": "3 O (1 at 1.79, 1 at 1.83 and 1 at 1.86 Å) [IO₃ trigonal pyramid]", "O1": "1 I at 1.79 Å", "O2": "1 I at 1.86 Å and 1 Al at 1.91 Å (I–O–Al 133°)", "O3": "1 I at 1.83 Å and 1 Al at 1.90 Å (I–O–Al 124°)"}, "lowest_mixture_of_other_formulas": [{"formula": "I2O5", "space_group": "P2_1/c", "share_of_atoms": 0.808, "formation_energy_eV_per_atom": -0.221, "structure_is_from": "the Materials Project"}, {"formula": "Al2O3", "space_group": "R-3c", "share_of_atoms": 0.192, "formation_energy_eV_per_atom": -3.308, "structure_is_from": "the Materials Project"}], "energy_above_that_mixture_meV_per_atom": -48}, "structure": {"cell": {"a": 9.018, "c": 5.25}, "sites": [["Al", "2b", "1/3", "2/3", 0], ["I", "6c", 0.0226, 0.3355, 0.6416], ["O", "6c", 0.0423, 0.2161, 0.8982], ["O", "6c", 0.132, 0.5498, 0.7941], ["O", "6c", 0.1935, 0.7103, 0.2218]], "relaxed_in": "r²SCAN", "before_relaxation": {"source": "a calculated one from the Materials Project", "space_group": "P6_3", "cell": {"a": 8.996, "c": 5.19}, "sites": [["Al", "2b", "1/3", "2/3", 0], ["I", "6c", 0.0219, 0.3341, 0.6396], ["O", "6c", 0.0421, 0.2158, 0.9011], ["O", "6c", 0.1316, 0.5488, 0.7934], ["O", "6c", 0.1935, 0.7106, 0.2236]]}}, "notes_on_the_results": {"notes": ["Through its 6 O, Al shares corners with 6 I. Through its 3 O, I shares corners with 2 Al.", "An estimate puts this formula's other structure higher. It rests on a stored DFT result in our DFT code's r²SCAN+rVV10, shifted by a fit to the scale of our DFT code's r²SCAN. Only the shift depends on a structure that a learned potential relaxed. The nearest is in space group R-3, and is estimated to lie about 25 meV per atom higher.", "The relaxed crystal is itself among the listed phases, one from the Materials Project, and the Materials Project or the COD lists a sample in its space group.", "No moments survive from a start with parallel spins.", "The band gap is indirect, from a point near k = (0.07, 0.28, 0.2) to Γ. The least direct gap lies at a point near k = (0, 0, 0.02). Here k is in the reciprocal axes of the conventional cell."]}, "run_times": {"relaxation_and_ground_state": ["The learned potential PET-MAD, first guess at the structure, which DFT may not use (26 atoms): 12 s on 4 vCPUs (Intel Xeon).", "Our DFT code, r²SCAN single point (26 atoms, 45 k-points, spin-polarised): 11 s on 16 vCPUs (Intel Xeon).", "Our DFT code, r²SCAN single point, 2 runs (26 atoms): 16 s (112 k-points) and 16 s (36 k-points) on 4 vCPUs.", "Our DFT code, r²SCAN relaxation (26 atoms, 45 k-points, 9 steps): 49 s on 4 vCPUs (Intel Xeon 6975P-C).", "Our DFT code, r²SCAN single point with band energies, 2 runs (26 atoms, 45 k-points): 59 s (bands at 24 k-points) and 1.7 min (bands at 53 k-points) on 4 vCPUs (Intel Xeon Platinum 8488C).", "Our DFT code, r²SCAN single point with band energies (26 atoms, 45 k-points, bands at 27 k-points): 3 s on one H100 GPU.", "Our DFT code, r²SCAN+SOC single point with band energies (26 atoms, 36 k-points, bands at 11 k-points): 29 s on 16 vCPUs (AMD EPYC).", "Together these used 28 vCPU-minutes and 3 s of an H100."]}}